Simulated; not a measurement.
{"title": "Mg dissolved in WSi₂", "series": ["Guests in WSi₂, between the sites", "Guests in WSi₂, on the Si site", "Guests in WSi₂, on the W site", "Mg in silicides, between the sites", "Mg in silicides, on a metal's site", "Mg in silicides, on a non-metal's site"], "method": "Plane-wave PAW DFT in our DFT code, in a neutral periodic cell of the ideal crystal, of fixed size, at 0 K, with no zero-point energy or spin–orbit coupling. The learned potential PET-OMat-S 1.0 proposed starting structures, and gives none of the values. r²SCAN relaxed them with quicker settings: a 2×2×2 k-mesh, a smearing of 0.2 eV, coarser grids, larger cores for a host's late metals, and plane waves that fade out around 390 eV. r²SCAN's energies are single points at those structures, on a 5×5×5 mesh (interpolated from a coarser one) with that cutoff at 390 eV and a search for lower electronic and magnetic states, and are extrapolated from a smearing of 0.1 eV to none. PBEsol, RPBE and optB86b-vdW gave single points on the coarse mesh, with spin only where r²SCAN has moments and with those structures stretched to each one's own lattice, and take r²SCAN's correction for the mesh.", "definitions": "A solution energy is that of putting one guest atom in the crystal, and is positive where that costs energy. The guest comes from hexagonal close-packed Mg. A removed host atom goes to a reservoir at either of two limits. Each is where the host meets that pure element (body-centred cubic W; diamond-cubic Si) or, if that comes first, where the other element's vacancies cost nothing. Each method has its own limits, which are named as in r²SCAN. These are outer bounds, which ignore antisites, the host's other compounds and any that the guest would form. A relaxation volume is by how much the defect would swell the crystal at a fixed shape (which the bulk modulus also assumes), from the cell's pressure. The strain energy is roughly what that swelling would take off the solution energy, and hasn't been taken off. A route's highest saddle includes the making of any vacancy, and so is its activation energy in equilibrium, along its easiest direction. Routes and sites that aren't listed aren't compared, and may be lower.", "known_errors": "These solution energies haven't been checked against measurements. Interstitials' barriers in compounds haven't been checked against measurements. In compounds, activation energies were on average 51% off the measured ones, and 9 of 10 were too high. That misses our mark for the values. In tests, a final mesh 1.6 times as dense moved 9 solution energies by 0.03 eV on average (0.9% of their size, and 0.06 eV at most). Cells of twice the size moved 15 solution energies by 0.05 eV on average (1.4% of their size, and 0.19 eV at most). VASP in our DFT code's place moved 9 solution energies by 0.01 eV on average (0.3% of their size, and 0.03 eV at most).", "doubts": ["Some of these results are doubtful; see the notes after them."], "host": {"name": "WSi₂", "structure": "tetragonal MoSi₂ type", "space_group": "I4/mmm (139)", "r²SCAN lattice constants, Å": [3.212, 3.212, 7.804], "r²SCAN bulk modulus, GPa": 234, "supercell": "192 sites, at least 15.03 Å from their images", "formation energy, eV per atom": {"r²SCAN": -0.31, "PBEsol": -0.45, "RPBE": -0.3, "optB86b-vdW": -0.31}, "r²SCAN mean Bader charges, e": {"W": 0.09, "Si": -0.04}, "r²SCAN chemical potentials, in eV from the pure elements'": {"W-rich": {"W": 0.0, "Si": -0.47}, "Si-rich": {"W": -0.94, "Si": 0.0}}}, "sites": {"on the W site": {"solution energy, eV": {"against pure W": {"r²SCAN": 3.13, "PBEsol": 2.97, "RPBE": 2.81, "optB86b-vdW": 2.76}, "W-rich": {"r²SCAN": 3.13, "PBEsol": 2.97, "RPBE": 2.81, "optB86b-vdW": 2.76}, "Si-rich": {"r²SCAN": 2.2, "PBEsol": 1.63, "RPBE": 1.9, "optB86b-vdW": 1.84}}, "agreement": "r²SCAN, PBEsol, RPBE and optB86b-vdW put its value against pure W from 2.76 to 3.13 eV, a spread of 12% of r²SCAN's value.", "in r²SCAN": {"guest's nearest atoms' distances, Å": {"Si": [2.65, 2.65, 2.67, 2.67, 2.68, 2.68, 2.68, 2.68, 2.68, 2.68], "W": [3.19, 3.19, 3.19, 3.19]}, "guest's Bader charge, e": 1.63, "guest's Bader volume, Å³": 4.7, "guest's moment, μB": 0.0, "relaxation volume, Å³": 5.6, "those distances in the perfect crystal, Å": {"Si": [2.61, 2.61, 2.61, 2.61, 2.61, 2.61, 2.61, 2.61, 2.61, 2.61], "W": [3.21, 3.21, 3.21, 3.21]}, "guest's distance from the site, Å": 0.0, "largest move of a host atom, Å": 0.07, "strain energy of the fixed cell, eV": 0.01, "atoms around the guest (x y z from it, Å)": "Si 0.00 0.00 2.65; Si 0.00 0.00 -2.65; Si -1.65 -1.65 -1.30; Si -1.65 -1.65 1.30; Si 1.66 -1.65 1.30; Si -1.65 1.66 1.30; Si 1.66 -1.65 -1.30; Si 1.66 1.66 -1.30; Si -1.65 1.66 -1.30; Si 1.66 1.66 1.30; W -3.19 0.00 0.00; W 0.00 -3.19 0.00; W 0.00 3.19 0.00; W 3.19 0.00 0.00"}}, "on the Si site": {"solution energy, eV": {"against pure Si": {"r²SCAN": 1.17, "PBEsol": 1.44, "RPBE": 1.17, "optB86b-vdW": 1.09}, "W-rich": {"r²SCAN": 0.7, "PBEsol": 0.77, "RPBE": 0.72, "optB86b-vdW": 0.63}, "Si-rich": {"r²SCAN": 1.17, "PBEsol": 1.44, "RPBE": 1.17, "optB86b-vdW": 1.09}}, "agreement": "r²SCAN, PBEsol, RPBE and optB86b-vdW put its value against pure Si from 1.09 to 1.44 eV, a spread of 30% of r²SCAN's value.", "in r²SCAN": {"guest's nearest atoms' distances, Å": {"Si": [2.58, 2.62, 2.62, 2.62, 2.62, 3.17, 3.17, 3.17, 3.17], "W": [2.66, 2.71, 2.71, 2.71, 2.71]}, "guest's Bader charge, e": 1.58, "guest's Bader volume, Å³": 4.6, "guest's moment, μB": 0.0, "relaxation volume, Å³": 4.8, "those distances in the perfect crystal, Å": {"Si": [2.58, 2.63, 2.63, 2.63, 2.63, 3.21, 3.21, 3.21, 3.21], "W": [2.61, 2.61, 2.61, 2.61, 2.61]}, "guest's distance from the site, Å": 0.03, "largest move of a host atom, Å": 0.08, "strain energy of the fixed cell, eV": 0.01, "atoms around the guest (x y z from it, Å)": "Si 0.00 0.00 2.58; Si 1.60 -1.60 -1.31; Si -1.60 1.60 -1.31; Si -1.60 -1.60 -1.31; Si 1.60 1.60 -1.31; W 0.00 0.00 -2.66; W -1.65 -1.65 1.37; W 1.66 -1.65 1.37; W -1.65 1.66 1.37; W 1.66 1.66 1.37; Si 0.00 -3.17 0.04; Si -3.17 0.00 0.04; Si 3.17 0.00 0.04; Si 0.00 3.17 0.04"}}, "added, as an interstitial": {"solution energy, eV": {"r²SCAN": 6.7, "PBEsol": 6.79, "RPBE": 6.53, "optB86b-vdW": 6.39}, "agreement": "r²SCAN, PBEsol, RPBE and optB86b-vdW put it from 6.39 to 6.79 eV, a spread of 6% of r²SCAN's value.", "in r²SCAN": {"form": "The guest is on a site of Si, 0.5 Å from its centre. An atom of Si (2.2 Å from the guest) lies off the sites, 2.17 Å from an atom of Si.", "guest's nearest atoms' distances, Å": {"Si": [2.24, 2.48, 2.48, 2.57, 2.73], "W": [2.49, 2.49, 2.72]}, "guest's moment, μB": 0.0, "relaxation volume, Å³": 22.4, "atoms around the guest (x y z from it, Å)": "Si 0.00 -2.13 0.68; Si 1.69 1.17 1.39; Si -1.69 1.17 1.39; W 1.70 1.20 -1.35; W -1.70 1.20 -1.35; Si 0.00 -0.47 -2.53; W 0.00 -0.52 2.67; Si 0.00 2.73 0.00; W 1.64 -2.13 -1.26; W -1.64 -2.13 -1.26; Si 2.05 -2.07 1.39; Si -2.05 -2.07 1.39; Si 3.22 -0.43 -0.02; Si -3.22 -0.43 -0.02", "strain energy of the fixed cell, eV": 0.14}}}, "compared": {"W-rich": {"lowest of these sites": {"r²SCAN": "Si site", "PBEsol": "Si site", "RPBE": "Si site", "optB86b-vdW": "Si site"}, "each route's highest saddle over the guest on its lowest site, eV": {"as an interstitial": {"r²SCAN": 8.51, "PBEsol": 8.59, "RPBE": 8.17, "optB86b-vdW": 8.17}, "by Si vacancies": {"r²SCAN": 2.56, "PBEsol": 2.51, "RPBE": 2.18, "optB86b-vdW": 2.3}}, "lowest of these routes": {"r²SCAN": "by Si vacancies", "PBEsol": "by Si vacancies", "RPBE": "by Si vacancies", "optB86b-vdW": "by Si vacancies"}}, "Si-rich": {"lowest of these sites": {"r²SCAN": "Si site", "PBEsol": "Si site", "RPBE": "Si site", "optB86b-vdW": "Si site"}, "each route's highest saddle over the guest on its lowest site, eV": {"as an interstitial": {"r²SCAN": 8.04, "PBEsol": 7.92, "RPBE": 7.72, "optB86b-vdW": 7.71}, "by Si vacancies": {"r²SCAN": 3.03, "PBEsol": 3.18, "RPBE": 2.63, "optB86b-vdW": 2.76}}, "lowest of these routes": {"r²SCAN": "by Si vacancies", "PBEsol": "by Si vacancies", "RPBE": "by Si vacancies", "optB86b-vdW": "by Si vacancies"}}}, "notes_on_the_results": {"doubts": ["In r²SCAN the guest and a vacancy on the Si sites still repel by 0.41 eV when 4.54 Å apart. If that comes from the cell's size, that site's solution, binding and activation energies are off by up to as much.", "The route as an interstitial has doubts, which its own record lists.", "The route by Si vacancies has doubts, which its own record lists."]}, "run_times": ["r²SCAN relaxation of the perfect supercell, in our DFT code (192 atoms): 130 s on 16 vCPUs (AMD EPYC).", "r²SCAN single points at the full cutoff, on the fine mesh with a search for lower electronic states, and on the coarse mesh, in our DFT code, 6 runs (192 to 193 atoms): 651 to 1,531 s each on 32 vCPUs (AMD EPYC, AMD EPYC 9755, Intel Xeon).", "single points in PBEsol, RPBE, optB86b-vdW, in our DFT code, 4 runs (192 to 193 atoms): 189 to 980 s each on 8 vCPUs (AMD EPYC, Intel Xeon).", "relaxations of a reference crystal or molecule in each functional, in our DFT code, 8 runs (1 to 8 atoms): 4 to 53 s each on 8 vCPUs (AMD EPYC).", "a search for single sites' forms with the learned potential PET-OMat-S 1.0, which only proposes structures, 2 runs (192 atoms): 50 to 55 s each on 4 vCPUs (AMD EPYC).", "r²SCAN relaxations of one site, in our DFT code, 2 runs (192 atoms): 176 to 212 s each on 8 vCPUs (AMD EPYC, Intel Xeon).", "a search for forms and paths with the learned potential PET-OMat-S 1.0, which only proposes structures (193 atoms): 1,018 s on 8 vCPUs (Intel Xeon).", "a stretch of the search for the lowest path, which is many r²SCAN relaxations and elastic bands, in our DFT code, 3 runs (193 atoms): 1,851 to 3,859 s each on 16 vCPUs (AMD EPYC, Intel Xeon)."]}